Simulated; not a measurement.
{"formula": "Ba2ZnHfS5", "space_group": "Cmc2_1", "property": "Seebeck coefficient against doping and temperature", "of": {"carriers": "holes"}, "method": {"name": "Boltzmann equation at a constant relaxation time, on r²SCAN's bands with spin–orbit coupling and without rVV10", "program": "The DFT code and BoltzTraP2 26.3.1", "known_error": "In our only tests with gaps over 1 eV in r²SCAN, on three oxides and TiCoSb, whose gaps reach 2.2 eV, it fell short of all 14 measured coefficients, typically by a third. Our checks add no k-points between the lines that a note describes, so a value can occasionally be off by several times what they show, above all where many bands cross near an edge, as in a supercell."}, "notes": ["Each mass is that of one parabolic band with as many holes and the same conductivity or Seebeck coefficient.", "The values without an axis are for grains of all orientations side by side.", "While one sign of carrier conducts, the coefficient depends on how the relaxation time changes with energy, and not on its length. The second set of values has scattering in proportion to the density of states, which in doped crystals missed measurements by more, nearly always falling short, and sometimes had the wrong sign.", "Doping only moves the Fermi level in the static crystal's bands, which is crude at 10²¹ per cm³. Phonon drag and polarons are left out, and whether the crystal can be so doped or so heated isn't calculated.", "The remaining notes are on the crystal's structure and ground state.", "The gap in r²SCAN+rVV10 is typically 20 to 30% too narrow, by our tests."], "caution": "Some of these results are doubtful; see the notes after them.", "values": {"net_doping_per_cm3": [1e+18, 1e+19, 1e+20, 1e+21], "seebeck_coefficient_microvolt_per_K": {"300 K": [525, 331, 169, 65], "600 K": [663, 466, 277, 123], "900 K": [722, 536, 341, 166]}, "seebeck_coefficient_with_scattering_by_density_of_states_microvolt_per_K": {"300 K": [433, 239, 73, 7], "600 K": [556, 358, 171, 44], "900 K": [595, 435, 242, 86]}, "seebeck_coefficient_by_axis_microvolt_per_K": {"a": {"300 K": [504, 310, 152, 83], "600 K": [666, 469, 284, 146], "900 K": [734, 555, 361, 190]}, "b": {"300 K": [537, 342, 174, 65], "600 K": [659, 462, 270, 104], "900 K": [713, 516, 320, 134]}, "c": {"300 K": [554, 360, 188, null], "600 K": [662, 464, 271, null], "900 K": [null, null, null, null]}}, "conductivity_over_relaxation_time_1e18_per_ohm_m_s": {"300 K": [0.022, 0.21, 1.8, 11], "600 K": [0.014, 0.14, 1.3, 9.4], "900 K": [0.01, 0.1, 0.99, 8.2]}, "conductivity_over_relaxation_time_by_axis_1e18_per_ohm_m_s": {"a": {"300 K": [0.034, 0.32, 2.5, 15], "600 K": [0.019, 0.19, 1.8, 14], "900 K": [0.015, 0.15, 1.5, 13]}, "b": {"300 K": [0.012, 0.12, 1.1, 6.7], "600 K": [0.0082, 0.082, 0.78, 5.5], "900 K": [0.0058, 0.058, 0.56, 4.4]}, "c": {"300 K": [0.019, 0.18, 1.8, null], "600 K": [0.013, 0.13, 1.3, null], "900 K": [null, null, null, null]}}, "undoped_seebeck_coefficient_microvolt_per_K": {"600 K": -690, "900 K": -536}, "undoped_seebeck_coefficient_with_scattering_by_density_of_states_microvolt_per_K": {"600 K": -982, "900 K": -740}, "undoped_seebeck_coefficient_by_axis_microvolt_per_K": {"a": {"600 K": -885, "900 K": -650}, "b": {"600 K": 407, "900 K": 357}, "c": {"600 K": -438, "900 K": -378}}, "undoped_conductivity_over_relaxation_time_1e18_per_ohm_m_s": {"600 K": 1.4e-05, "900 K": 0.0021}, "undoped_conductivity_over_relaxation_time_by_axis_1e18_per_ohm_m_s": {"a": {"600 K": 3e-05, "900 K": 0.0046}, "b": {"600 K": 3.1e-06, "900 K": 0.00034}, "c": {"600 K": 9.9e-06, "900 K": 0.0014}}, "undoped_carriers_of_each_sign_per_cm3": {"600 K": 230000000000000.0, "900 K": 3.8e+16}, "fermi_level_below_the_valence_band_top_eV": {"300 K": [-0.09, -0.03, 0.04, 0.16], "600 K": [-0.26, -0.14, -0.02, 0.14], "900 K": [-0.47, -0.29, -0.11, 0.1]}, "conductivity_mass_in_electron_masses": {"300 K": [1.3, 1.3, 1.6, 2.6], "600 K": [2.1, 2.1, 2.2, 3.0], "900 K": [2.8, 2.8, 2.8, 3.4]}, "seebeck_mass_in_electron_masses": {"300 K": [1.3, 1.3, 1.6, 2.2], "600 K": [1.9, 1.9, 2.0, 2.3], "900 K": [2.2, 2.2, 2.2, 2.4]}, "highest_power_factor_over_relaxation_time_1e10_W_per_m_K2_s": {"300 K": 5.9, "600 K": 15, "900 K": 22}, "doping_at_that_power_factor_per_cm3": {"300 K": 3e+20, "600 K": 7e+20, "900 K": 1e+21}, "seebeck_coefficient_at_that_power_factor_microvolt_per_K": {"300 K": 111, "600 K": 147, "900 K": 166}, "gap_of_these_bands_eV": 1.34}, "structure": {"cell": {"a": 3.94, "b": 17.849, "c": 12.592}, "sites": [["Ba", "4a", 0, 0.1128, 0], ["Ba", "4a", 0, 0.1273, 0.3781], ["Zn", "4a", 0, 0.443, 0.2429], ["Hf", "4a", 0, 0.2086, 0.6736], ["S", "4a", 0, 0.0627, 0.6437], ["S", "4a", 0, 0.2881, 0.0408], ["S", "4a", 0, 0.3063, 0.3105], ["S", "4a", 0, 0.3457, 0.6857], ["S", "4a", 0, 0.499, 0.4028]], "relaxed_in": "r²SCAN+rVV10", "starting_structure": "a calculated one from the Alexandria database"}, "ground_state": {"method": "r²SCAN+rVV10", "program": "dft", "energy_above_hull_meV_per_atom": 33, "magnetic_order": "none"}, "notes_on_the_results": {"notes": ["The undoped crystal's own electrons and holes change the coefficient by 10 μV/K or more up to 10¹⁸ per cm³ at 900 K, and the second set's often at heavier doping and lower temperature too. Those values hang on the gap, and on giving electrons and holes the same relaxation time. r²SCAN usually makes a gap too narrow. HSE06 gives these bands a gap of 1.90 eV.", "The bands have a gap of 1.34 eV, against a gap of 1.35 eV without spin–orbit coupling.", "The sums count the calculated bands' states within 1.2 eV of the band edges, with BoltzTraP2's limit on the Fermi function's argument (fd._FD_XMAX) set to 60. For the second set, our script finds the mean squared velocity at each energy in bins of 0.005 meV, on up to eight randomly shifted k-meshes.", "BoltzTraP2 interpolated the bands from 224 k-points that symmetry leaves distinct, and misses further points near the edges by about 2 meV. The crystal's lattice planes lie up to 12.6 Å apart, so each k-point near a band edge was put on a line of 12 across the zone, at right angles to those planes. As a check, the sums were repeated with lines of half as many, and with a Fourier series that is smoother from one line to the next, each time with other random shifts. That changes the given tables of Seebeck coefficients and conductivities by 5% or less, with a coefficient's size taken as at least 86 μV/K and at most 500. Any that it changes by over 5%, or doesn't give, is null, as is an axis's coefficient wherever its conductivity is. So is any mass or power factor that rests on one, or itself changes by over 10%, or whose best doping isn't settled.", "The undoped values hang on the gap, and the coefficient above all on the assumption that electrons and holes have the same relaxation time. At 600 and 900 K they hold only for a perfect crystal, since a real one's defects can outnumber so few carriers. At 300 K so few carriers cross the gap that they aren't given.", "The highest power factor is sought among the dopings of 10¹⁷ to 10²¹ per cm³ that give the coefficient the carriers' own sign, and leave the Fermi level within 0.5 eV of the gap. At 900 K it is still rising at one of those limits."]}, "run_times": {"this_property": ["r²SCAN single point (18 atoms, 24 k-points): 25 s on 4 vCPUs (AMD EPYC).", "r²SCAN single point (18 atoms, 120 k-points): 16 s on 16 vCPUs (AMD EPYC).", "r²SCAN single point with band energies (18 atoms, 24 k-points, bands at 48 k-points): 19 s on 16 vCPUs (AMD EPYC).", "r²SCAN single point with band energies (18 atoms, 24 k-points, bands at 8 k-points): 29 s on 4 vCPUs (AMD EPYC).", "r²SCAN+SOC single point with band energies, 3 runs (18 atoms, 24 k-points): from 58 s (bands at 28 k-points) to 2.2 min (bands at 72 k-points) on 16 vCPUs (Intel Xeon), summing to 4.7 min.", "r²SCAN+SOC single point with band energies (18 atoms, 24 k-points, bands at 100 k-points): 2.8 min on 16 vCPUs (Intel Xeon).", "BoltzTraP2, band interpolation and Boltzmann transport, 3 runs (18 atoms, 28 bands): from 22 s (179 irreducible k-points) to 25 s (224 irreducible k-points) on 4 vCPUs (Intel Xeon), summing to 71 s.", "Together these used 2.3 vCPU-hours."]}}